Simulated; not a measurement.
{"formula": "VCrIrPt", "space_group": "Pmmm", "property": "magnetic moments under pressure", "method": {"name": "r²SCAN, from cells of slightly less and more volume with the shape and atoms relaxed, at 0 K", "program": "dft", "known_error": "In our tests of r²SCAN on three strongly magnetic metals, the net moment's fall with pressure was within 12% of the measured one in two of them, but three times too small in YFe₂, and in 29 crystals whose d ln m/d ln V was 1 or more, another meta-GGA found no magnetic order in half, and typically differed by a factor of two in the rest."}, "notes": ["r²SCAN can give V, Cr or Mn moments that are too large, or that the real metal lacks, and may then make it far too soft. In one test, on ten metals in which a third or more of the atoms were of those elements and had at least 1 μB, three bulk moduli were 24 to 43% below the measured ones, and the rest within 18%.", "The values leave out spin–orbit coupling.", "The remaining notes are on the crystal's structure and ground state.", "r²SCAN puts the magnetic metals Cr, Fe and Co too low in energy beside many of their compounds, so one that has been made can seem unstable, most of all where that element is among its competing phases.", "r²SCAN can give a metal moments that are too large, or that the real one lacks, and can choose the wrong order."], "structure": {"cell": {"a": 3.733, "b": 3.829, "c": 3.896}, "sites": [["V", "1a", 0, 0, 0], ["Cr", "1g", 0, 0.5, 0.5], ["Ir", "1f", 0.5, 0.5, 0], ["Pt", "1d", 0.5, 0, 0.5]], "relaxed_in": "r²SCAN", "starting_structure": "a calculated one from the Alexandria database"}, "values": {"log_moment_slope_with_log_volume": 2.02, "hydrostatic_bulk_modulus_GPa": 226}, "ground_state": {"method": "r²SCAN", "program": "dft", "energy_above_hull_meV_per_atom": 75, "magnetic_order": "ferrimagnetic"}, "notes_on_the_results": {"notes": ["With 2% less and more volume (steps of 0.02 in ln V), and the shape and atoms relaxed, in the same magnetic order, the pressure changes by +4.74 and −4.29 GPa, which is a bulk modulus of 226 GPa. Each 1% of volume changes a by 0.28%, b by 0.33% and c by 0.39%.", "The integral of the spin density's size, which is 1.10 μB per atom, changes by −4.11% when squeezed and by +3.99% when stretched, so d ln m/d ln V is 2.02. The net moment changes by −0.038 and +0.034 μB per formula unit."]}, "run_times": {"this_property": ["r²SCAN relaxation in a fixed cell, 6 runs (4 atoms, 3,744 k-points, spin-polarised, 1 step): 18 to 27 s each on 16 vCPUs (Intel Xeon), summing to 2.4 min."]}}